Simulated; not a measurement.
{"formula": "BaCuSeF", "space_group": "P4/nmm", "property": "doping limits", "method": {"name": "r²SCAN supercells of the charged native defects, at one k-point, corrected for their size, and set against HSE06's band edges", "program": "VASP 6.6.1, with our DFT code for the band edges and the permittivity, and pydefect 0.10.1 for the correction", "known_error": "Where two crystals' limits differed by 0.75 eV or more, the one with the lower value had reached the higher measured carrier density in 26 of 26 p-type pairs, mostly against three oxides, and 36 of 47 n-type ones, and in wide gaps the limits can be too hopeful by 0.7 eV or more."}, "notes": ["The limits are from vacancies of Ba, Cu, Se and F; interstitial Ba, Cu, Se and F; the antisites F on Se, F on Ba, F on Cu, Se on Ba, Se on Cu, Ba on F, Ba on Se, Ba on Cu, Cu on F, Cu on Se, Se on F and Cu on Ba. Net charges are in brackets, with any spin. With its electrons paired, each is taken at its usual charges, or, if it has none, at growing charges of both signs, up to one that is too great for it, and beyond 4 only as far as its ions' full charges lead. Unpaired electrons are tried where one of those states has a level for them. A listed state needn't be the defect's stable one anywhere in the gap, and at a high charge may include carriers that the host traps beside it. The supercell has 64 atoms, and its images lie 11.9 Å apart. There, at one mean-value k-point, away from Γ, VASP relaxed 100 defect structures with PBEsol, and then, with r²SCAN, each defect's best at each charge that it held. A relaxation stops, often at its first step in the second functional, once it is predicted to gain under 4 meV more in the first or 8 meV in the second, and that gain is counted. One that runs out of steps may have up to 50 meV left. The size correction (after Kumagai and Oba) uses a static permittivity of 12.3 to 13.3 by axis.", "A limit is the Fermi level at which the first of these native defects costs nothing, and says nothing of whether a dopant dissolves or is shallow. The growth may be as rich in F as the element is at 0 K, and isn't limited by the hot gas.", "Aligned by the mean electrostatic potential, HSE06's valence-band top lies 0.64 eV below r²SCAN's, and its conduction-band bottom 0.16 eV above r²SCAN's, whose gap is 1.75 eV with the supercell's settings. HSE06 can make a gap this wide too narrow, and both limits too hopeful. In our tests the limits were up to 0.7 eV too hopeful in main-group oxides and nitrides, and the gaps fell shortest in salts, while those of titanates and a tantalate were about right. The chemical potentials are bounded by the crystal's competing phases, calculated in our DFT code with r²SCAN at 0 K. Any lower form of its own formula is ignored.", "The remaining notes are on the crystal's structure and ground state.", "r²SCAN puts Cu's and Ag's filled d levels too high, so such a compound's gap is typically 0.6 to 1.1 eV too narrow, and can close."], "structure": {"origin_choice": 2, "cell": {"a": 4.221, "c": 9.17}, "sites": [["Ba", "2c", 0.25, 0.25, 0.3288], ["Cu", "2a", 0.75, 0.25, 0], ["Se", "2c", 0.25, 0.25, 0.8483], ["F", "2b", 0.75, 0.25, 0.5]], "relaxed_in": "r²SCAN", "starting_structure": "a calculated one from the Materials Project"}, "values": {"host_band_gap_eV": 2.55, "p_type_limit_above_valence_band_eV": null, "n_type_limit_below_conduction_band_eV": 1.83, "growth_for_these_limits": "the best for each doping"}, "ground_state": {"method": "r²SCAN", "program": "our DFT code", "energy_above_hull_meV_per_atom": 0, "magnetic_order": "none"}, "notes_on_the_results": {"notes": ["p-type limit: not settled, since a calculation gave no energy for interstitial F (+), which might pin first. The structures that did settle put it at −0.88 eV or more, counted from the valence-band top into the gap. Only with the Fermi level at that value would the Se vacancy (2+) cost nothing. This is with chemical potentials, counted from the elements at 0 K, of −4.65 eV for Ba, −0.24 eV for Cu, −0.17 eV for Se and −3.95 eV for F, in equilibrium with solid BaF₂ from the Materials Project, solid CuSe from our own calculations and solid BaCuSe₂ (structure by analogy). The limit depends on how stable solid CuSe and solid BaCuSe₂ really are, for which only a predicted structure was used.", "In that growth, with the Fermi level at the valence-band top, the formation energies, in the order in which the donors would pin it, are 1.76 eV for the Se vacancy (2+), 0.95 eV for interstitial Cu (+), 0.97 eV for the F vacancy (+), 1.18 eV for F on Se (+), 1.39 eV for Se on Cu (+), 3.15 eV for Cu on F (2+), 6.49 eV for Ba on Se (4+), 6.21 eV for Ba on F (3+), 7.05 eV for Ba on Se (3+, spin 1/2), 2.56 eV for Cu on Se (+), 2.81 eV for the Se vacancy (+, spin 1/2), 6.19 eV for interstitial Ba (2+), 7.13 eV for Ba on Se (2+), 3.75 eV for Ba on Cu (+), 7.77 eV for Ba on F (2+, spin 1/2), 4.13 eV for Cu on F (+, spin 1/2), 8.78 eV for Ba on Se (+, spin 1/2) and 10.10 eV for Ba on F (+). For a lower form of interstitial Ba (2+) there is only a rough estimate from PBEsol, by which it would pin the Fermi level later. Around the Se vacancy (2+), its 4 nearest Cu (at first 2.53 Å away) move about 0.6 Å outwards.", "n-type limit: 1.83 eV, counted from the conduction-band bottom into the gap. With the Fermi level there, the Cu vacancy (−) costs nothing. This is in the growth that favours n-type doping most, with chemical potentials, counted from the elements at 0 K, of −4.30 eV for Ba, 0.00 eV for Cu, −0.48 eV for Se and −4.23 eV for F, in equilibrium with elemental Cu, solid BaSe from the Materials Project and solid Cu₃Se₂ from the Materials Project.", "In that growth, with the Fermi level at the conduction-band bottom, the formation energies, in the order in which the acceptors would pin it, are −1.83 eV for the Cu vacancy (−), −2.47 eV for the Ba vacancy (2−), −2.50 eV for F on Ba (3−), −1.34 eV for Se on Ba (2−), −1.99 eV for Se on Ba (3−, spin 1/2), −2.61 eV for Se on Ba (4−), −1.16 eV for F on Cu (2−), −0.49 eV for interstitial F (−), 0.50 eV for Cu on Ba (−), 1.21 eV for interstitial Se (2−), 1.60 eV for the Se vacancy (2−), 0.89 eV for F on Cu (−, spin 1/2), 2.90 eV for Cu on Se (3−), 1.07 eV for Se on F (−), 2.66 eV for Cu on Se (2−, spin 1/2), 1.74 eV for interstitial Se (−, spin 1/2), 1.98 eV for the Se vacancy (−, spin 1/2), 2.42 eV for Cu on Se (−), 11.14 eV for Ba on Se (4−), 10.51 eV for Ba on Se (3−, spin 1/2), 9.85 eV for Ba on Se (2−, spin 1), 9.77 eV for Ba on Se (−, spin 1/2) and 12.15 eV for Ba on F (−). Where a defect costs more at a greater charge, by these energies it never takes that charge with the Fermi level in the gap. For a lower form of Ba on F (−) and Ba on F (3−) there is only a rough estimate from PBEsol, by which each would pin the Fermi level later. Around the Cu vacancy (−), its 4 nearest Se (at first 2.53 Å away) move about 0.05 Å outwards, and its 4 nearest Cu (at first 2.99 Å away) move by under 0.05 Å on average.", "F on Ba (+), F on Cu (2+), F on Cu (+), Se on Ba (2+), Se on Ba (+), Se on Cu (3+), Se on Cu (2+), Cu on F (4+), Cu on F (3+), Cu on Se (3+), Cu on Se (2+) and F on Ba (−) are left out, since each doesn't hold that charge here, and takes electrons from the valence band or from distant atoms. The F vacancy (−), F on Cu (4−), F on Cu (3−), Cu on F (2−) and Cu on F (−) are left out, since each doesn't hold that charge here, and gives electrons to the conduction band or to distant atoms. Whether a defect holds a charge was tested only in PBEsol or r²SCAN, so a state that is left out might be held with the Fermi level between r²SCAN's band edge and HSE06's. A hole or an electron in a wide orbital that is made of a band's own states is taken to move with that band's edge from r²SCAN to HSE06. The formation energies above include that change, which is 0.33 eV for Ba on F (+), 0.64 eV for F on Cu (−, spin 1/2), 0.33 eV for Ba on F (−) and 0.16 eV for Ba on Se (3−, spin 1/2)."]}, "run_times": {"this_property": ["Our DFT code, r²SCAN single point (8 atoms, 64 k-points): 8 s on 4 vCPUs (AMD EPYC).", "Our DFT code, HSE06 single point (8 atoms, 64 k-points): 27 s on 16 vCPUs (AMD EPYC).", "Our DFT code, r²SCAN single point with band energies (8 atoms, 128 k-points, bands at 4 k-points): 11 s on 4 vCPUs (AMD EPYC).", "Our DFT code, r²SCAN DFPT Γ-point phonons, permittivity and Born charges with their ground state (8 atoms, 100 k-points, further k-points of its own for the field's response): 45 s on 16 vCPUs (AMD EPYC).", "pydefect, finite-size charge corrections, 142 runs: 2 to 4 s each on 4 vCPUs, summing to 6.3 min.", "Its runs, timed or not, include those on the perfect crystal, and any on an element, but not those behind its hull of competing phases."]}}